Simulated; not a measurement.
{"formula": "RbGd2CuSe4", "space_group": "Cmcm", "property": "refractive index and optical absorption", "method": {"name": "r²SCAN+rVV10 by independent particles, moved to HSE06's gap, without excitons, local fields, phonons or spin–orbit coupling", "program": "dft", "known_error": "We have no test on magnets, and in our tests on 54 other crystals with direct gaps over 1.2 eV, it missed the refractive index measured below the gap by 3% on average."}, "notes": ["In a magnet one shift for all transitions is crude, and those within an ion's own shell, which colour many such crystals, are missing. r²SCAN+rVV10 misplaces the f levels of Gd, so the transitions from or to them are unreliable.", "The onsets share the error of HSE06's gap. In our tests on 80 compounds of Cu or Ag, HSE06 missed the measured gap by 0.35 eV on average, and was usually too narrow.", "Coordinates of k are in the reciprocal axes of the conventional cell.", "The remaining notes are on the crystal's structure and ground state.", "r²SCAN+rVV10 can choose the wrong magnetic order, or give one to a crystal that really has none."], "caution": "Some of these results are doubtful; see the notes after them.", "structure": {"cell": {"a": 4.139, "b": 14.245, "c": 14.341}, "sites": [["Rb", "4c", 0, 0.1089, 0.25], ["Gd", "8f", 0, 0.3655, 0.0627], ["Cu", "4c", 0, 0.8372, 0.25], ["Se", "4a", 0, 0, 0], ["Se", "4c", 0, 0.4293, 0.25], ["Se", "8f", 0, 0.2633, 0.6117]], "relaxed_in": "r²SCAN+rVV10", "starting_structure": "a measured one from the Crystallography Open Database"}, "values": {"refractive_index_at_long_wavelengths": 2.53, "electronic_permittivity": 6.38, "refractive_index_at_589_nm": 2.77, "refractive_index_at_589_nm_by_polarisation": {"along a": 2.79, "along b": 2.66, "along c": 2.86}, "birefringence_at_long_wavelengths": 0.131, "birefringence_at_589_nm": 0.195, "abbe_number": null, "onset_of_direct_absorption_at_1_per_μm_eV": 2.05, "onset_above_band_gap_eV": 0.36, "onset_of_direct_absorption_at_10_per_μm_eV": 2.99, "direct_absorption_at_589_nm_per_μm": 1.1, "efficiency_of_an_ideal_solar_cell_0.5_μm_thick_by_direct_absorption_percent": 14.8}, "ground_state": {"method": "r²SCAN+rVV10", "program": "dft", "energy_above_hull_meV_per_atom": 0, "magnetic_order": "antiferromagnetic"}, "notes_on_the_results": {"notes": ["Every transition is moved up by 0.65 eV, which makes the least direct gap 1.87 eV, as in HSE06. The band gap in HSE06 is 1.68 eV, and without phonons nothing is absorbed between the two.", "The transition across r²SCAN+rVV10's least direct gap, at the zone-boundary point k = (0, 1, 0), is forbidden or nearly so: its Kane energy 2|p|²/m is under 0.01 eV. The first transition at that point whose mean Kane energy is 1 eV or more lies 1.37 eV higher.", "Some polarisation reaches 1 per μm at 2.00 eV, and at 2.61 eV all of them do, a spread of 0.61 eV. By axis, it is first reached at 2.11 eV along a, 2.00 eV along b and 2.61 eV along c. In between, the strongest absorption falls back to 0.95 per μm, at 2.52 eV.", "Up to 9 eV, the mean ε₂, smoothed, has peaks of 8.5 at 4.0 eV, 6.7 at 4.8 eV, 6.6 at 6.4 eV and 6.6 at 7.3 eV.", "Light of 589 nm lies above the direct gap, so the index there is the real part of a complex one, which we haven't tested and which can change fast with the wavelength. The mean index rises by 0.2264 from 656 to 486 nm, for an Abbe number of 7.8, which doesn't count, since the crystal absorbs at or near those wavelengths.", "Sunlight (AM1.5G) offers 23.0 mA/cm² above the band gap of 1.68 eV, of which a film 500 nm thick on a mirror, with no reflection at its front, absorbs 11.7 by direct transitions. With only the radiative loss of a perfect absorber with that gap, a film's efficiency would be 14.8%.", "The remaining notes are on the crystal's structure and ground state.", "At its size, the gap in r²SCAN+rVV10 is typically 20 to 40% too narrow, by our tests, and can be under half the real one."]}, "run_times": {"this_property": ["HSE06 single point with band energies (16 atoms, 20 k-points, bands at 2 k-points, spin-polarised): 2.0 min on 16 vCPUs (AMD EPYC).", "r²SCAN+rVV10 single point with independent-particle optics, 2 runs (16 atoms, 96 k-points, spin-polarised): 2.9 min (1 k-point for the optics, 73 empty bands) and 28 min (125 empty bands) on 16 vCPUs (AMD EPYC).", "Together these used 8.7 vCPU-hours."]}}